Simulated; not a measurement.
{"formula": "Cs2BaCl4", "space_group": "Pbam", "property": "effective masses", "method": {"name": "r²SCAN+rVV10 without spin–orbit coupling or phonons, as the bare bands' conductivity masses, averaged over each edge's carriers at 300 K", "program": "The DFT code and BoltzTraP2 26.3.1", "known_error": "We have no test on bands as narrow as its holes', whose masses depend strongly on the functional, and whose real carriers often hop as small polarons, while in our tests the electrons' masses of 12 semiconductors were 8% off HSE06's."}, "notes": ["A carrier's mass is the harmonic mean over directions.", "The distance to the next band is the least at one k-point, among the states within 0.1 eV of the edge.", "The remaining notes are on the crystal's structure and ground state.", "The gap of a halide in r²SCAN+rVV10 is typically 25 to 35% too narrow, by our tests."], "structure": {"cell": {"a": 8.497, "b": 13.223, "c": 4.871}, "sites": [["Cs", "4g", 0.0706, 0.3198, 0], ["Ba", "2b", 0, 0, 0.5], ["Cl", "4g", 0.212, 0.0517, 0], ["Cl", "4h", 0.1506, 0.7937, 0.5]], "relaxed_in": "r²SCAN+rVV10", "starting_structure": "a calculated one from the Alexandria database"}, "values": {"electron_mass_mₑ": 0.55, "electron_masses_by_direction_mₑ": {"along c": 0.49, "along a": 0.59, "along b": 0.59}, "electron_density_of_states_mass_mₑ": 0.54, "effective_density_of_conduction_states_at_300_K_per_cm3": 1e+19, "conduction_bottom_at": "Γ", "distance_to_the_next_conduction_band_eV": 0.43, "hole_mass_mₑ": 10, "hole_masses_by_direction_mₑ": {"along b": 8.9, "along c": 11, "along a": 11}, "hole_density_of_states_mass_mₑ": 11, "effective_density_of_valence_states_at_300_K_per_cm3": 9.3e+20, "valence_top_at": "Γ", "distance_to_the_next_valence_band_eV": 0.0}, "ground_state": {"method": "r²SCAN+rVV10", "program": "dft", "energy_above_hull_meV_per_atom": 52, "magnetic_order": "none"}, "notes_on_the_results": {"notes": ["Two bands meet at the valence top, to within 5 meV.", "The remaining notes are on the crystal's structure and ground state.", "Another structure of this formula, one from the Materials Project in space group I-42d, lies 21 meV per atom below the crystal."]}, "run_times": {"this_property": ["r²SCAN+rVV10 single point with band energies, 5 runs (14 atoms, 24 k-points): from 8 s (bands at 30 k-points) to 36 s (bands at 320 k-points) on 16 vCPUs (Intel Xeon), summing to 1.7 min.", "r²SCAN+rVV10 single point with band energies (14 atoms, 24 k-points, bands at 14 k-points): 23 s on 4 vCPUs (Intel Xeon).", "BoltzTraP2, band interpolation and Boltzmann transport (14 atoms, 16 bands, 314 irreducible k-points): 12 s on 4 vCPUs (Intel Xeon).", "Together these used 30 vCPU-minutes."]}}